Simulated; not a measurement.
{"formula": "ScB2", "space_group": "P6/mmm", "property": "dilute substitutional solute", "of": {"solute": "Cu"}, "method": {"name": "r²SCAN supercell, relaxed in a fixed cell and corrected for its strain", "program": "dft", "known_error": "In pure non-magnetic metals, plain r²SCAN missed 22 measured heats of solution by 0.13 eV on average and up to 0.5, 32 changes of volume by 0.6 Å³ and up to 3.8, with transition metals' the worst, and 18 bindings with a vacancy by 0.07 eV and up to 0.2, and all three heats at saturation were 0.3 to 0.7 eV too high; no compound was checked."}, "notes": ["One atom of Cu took the place of one of Sc or B in a supercell of 81 atoms that repeats every 9.4 Å, and the atoms were relaxed in the fixed cell. Each of two unlike sites was calculated."], "values": {"replaces": "Sc", "heat_of_solution_from_its_element_eV": 1.05, "chemical_potential_of_the_replaced_atom_for_that_heat_from_its_element_eV": -2.66, "heat_of_solution_at_saturation_eV": 1.05, "change_of_volume_Å3_per_solute_atom": -4.7, "strongest_binding_with_a_neighbouring_vacancy_that_is_not_rare_at_that_chemical_potential_eV": 0.03, "that_vacancy_is_of": "Sc"}, "structure": {"cell": {"a": 3.142, "c": 3.526}, "sites": [["Sc", "1a", 0, 0, 0], ["B", "2d", "1/3", "2/3", 0.5]], "relaxed_in": "r²SCAN", "starting_structure": "a measured one from the Crystallography Open Database"}, "ground_state": {"method": "r²SCAN", "program": "dft", "energy_above_hull_meV_per_atom": 0, "magnetic_order": "none"}, "notes_on_the_results": {"notes": ["Its heat of solution on Sc is 1.05 eV, counted from fcc Cu (space group Fm-3m). That is for the growth of the host that favours the solute most, with a chemical potential, counted from the element at 0 K, of −2.66 eV for Sc, in equilibrium with solid ScB₁₂ from the Materials Project. The heat would be 1.76 eV on B, in the growth that favours each. So those differences needn't be site preferences. The Cu prefers the site of Sc to that of B by 2.04 eV where the host is grown poorest in Sc, and the site of B to that of Sc by 1.95 eV where it is poorest in B. None of the compounds of Cu that were calculated would form first in that growth, so the heat at saturation is the same. The higher the heat at saturation, the less dissolves.", "With the Cu on Sc, relaxing moves the nearest atoms: 12 B by 0.02 Å outwards. The Cu stays on the site, and as nearest neighbours has 12 B at 2.55 Å. By the cell's stress and the host's bulk modulus, each atom of Cu would shrink the crystal by 4.7 Å³, or 47% of a mean atom's volume. For the fixed cell's strain, 0.01 eV has been taken off its energy there. The Cu has next to no moment.", "On B the Cu would change the volume by +9.6 Å³, and has 3 B at 1.99 Å.", "Its binding energy with a vacancy of Sc at 3.14 Å is 0.03 eV, so they attract. There the Cu, which is on Sc, moves 0.07 Å away from the empty site. With other neighbours it is 0.46 eV for B at 2.53 Å and −0.06 eV for Sc at 3.53 Å. Each is counted from the solute and the vacancy in cells of their own, with every cell corrected for its strain. A lone vacancy takes 2.55 eV on Sc and 3.43 eV on B, in the growth for which the heat of solution is given. A kind that takes over 0.3 eV more than the cheapest is rare, and its binding doesn't count.", "No site between the atoms was calculated. Each cell was relaxed again after the Cu, or a lone vacancy's neighbour, had been pushed 0.3 Å off its place, so that no symmetry could hold it. That gained no more than 0.02 eV. A lower form may still have been missed. Zero-point motion and the entropy of vibrations are left out."]}, "run_times": {"this_property": ["Choice of a supercell: 3 s on 16 vCPUs (Intel Xeon).", "r²SCAN single point, 3 runs (3 atoms, 18×18×18 k-mesh): 8 s each on 4 vCPUs (AMD EPYC), summing to 24 s.", "r²SCAN single point, 17 runs: from 21 s (81 atoms, 3×3×3 k-mesh, spin-polarised) to 2.6 min (80 atoms, 6×6×6 k-mesh) on 16 vCPUs, summing to 16 min.", "r²SCAN relaxation in a fixed cell, 21 runs (3×3×3 k-mesh): from 14 s (81 atoms, 4 steps) to 93 s (80 atoms, 9 steps) on 16 vCPUs, summing to 14 min.", "Together these used 8.1 vCPU-hours.", "Its runs, timed or not, include those on the perfect crystal, but not any shared ones behind its elements' energies and its competing phases."]}}